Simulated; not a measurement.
{"series": "Loss of SMe2 from MBr3(SMe2) as a neutral molecule, in the gas", "what_changes": "the central atom, M", "about": "These values are gathered from the members' own records, and the series may have further members that aren't given here. A pair of members is compared in the methods that have both. The methods disagree on it if two put it in opposite orders, each by more than any stated margin, and it's otherwise too close to tell if one is within that margin. Signs are counted likewise. A percentage is null where the mean size is within the margin. Agreement between methods doesn't show that they're right.", "quantities": [{"quantity": "the reaction's enthalpy at 298 K, in kJ/mol", "methods_and_checks": ["Single points, in Gaussian bases, on PBE0-D3(BJ) structures, with shared vibrational and spin–orbit terms. CCSD(T) is in a triple-zeta basis, with MP2's correction to quadruple zeta. A member may never have been made. The check that follows covers only the members that are marked as within it. On 25 measured binding enthalpies of neutral ligands (mostly CO on transition metals, and amines and ethers on group 13), ωB97M-V is off by a mean of 13 kJ/mol (12%), and misses the marks that were set beforehand."], "members": [{"member": "BBr3(SMe2)", "note": "It's within the check.", "ωB97M-V": 80.4, "PBE0-D3(BJ)": 90.0, "r²SCAN-D4": 80.5, "ωB97M(2)": 82.8, "CCSD(T)": 82.0}, {"member": "AlBr3(SMe2)", "note": "It's within the check.", "ωB97M-V": 120.3, "PBE0-D3(BJ)": 128.1, "r²SCAN-D4": 122.5, "ωB97M(2)": 120.4, "CCSD(T)": 120.1}, {"member": "GaBr3(SMe2)", "note": "It's within the check.", "ωB97M-V": 104.7, "PBE0-D3(BJ)": 110.7, "r²SCAN-D4": 108.5, "ωB97M(2)": 107.5, "CCSD(T)": 107.3}, {"member": "InBr3(SMe2)", "note": "It's within the check.", "ωB97M-V": 103.4, "PBE0-D3(BJ)": 106.6, "r²SCAN-D4": 105.2, "ωB97M(2)": 105.6, "CCSD(T)": 104.6}], "agreement": {"margin": 4.0, "all methods": {"on_each_member's_sign": {"agree": 4, "disagree": 0}, "on_each_pair's_order": {"agree": 5, "disagree": 0, "too_close_to_tell": 1}}, "PBE0-D3(BJ) against ωB97M-V": {"on_each_member's_sign": {"agree": 4, "disagree": 0}, "on_each_pair's_order": {"agree": 5, "disagree": 0, "too_close_to_tell": 1}, "mean_difference": 6.65, "mean_absolute_difference_as_percent_of_the_mean_size": 6.5, "mean_absolute_difference_in_changes_between_members_as_percent_of_their_mean_size": 17.4}, "r²SCAN-D4 against ωB97M-V": {"on_each_member's_sign": {"agree": 4, "disagree": 0}, "on_each_pair's_order": {"agree": 5, "disagree": 0, "too_close_to_tell": 1}, "mean_difference": 1.97, "mean_absolute_difference_as_percent_of_the_mean_size": 1.9, "mean_absolute_difference_in_changes_between_members_as_percent_of_their_mean_size": 9.5}, "ωB97M(2) against ωB97M-V": {"on_each_member's_sign": {"agree": 4, "disagree": 0}, "on_each_pair's_order": {"agree": 5, "disagree": 0, "too_close_to_tell": 1}, "mean_difference": 1.87, "mean_absolute_difference_as_percent_of_the_mean_size": 1.8, "mean_absolute_difference_in_changes_between_members_as_percent_of_their_mean_size": 6.9}, "CCSD(T) against ωB97M-V": {"on_each_member's_sign": {"agree": 4, "disagree": 0}, "on_each_pair's_order": {"agree": 5, "disagree": 0, "too_close_to_tell": 1}, "mean_difference": 1.3, "mean_absolute_difference_as_percent_of_the_mean_size": 1.4, "mean_absolute_difference_in_changes_between_members_as_percent_of_their_mean_size": 7.3}}}, {"quantity": "the length of the bond that breaks, in Å", "methods_and_checks": ["Relaxed in PBE0-D3(BJ), in the DFT code. On 33 measured gas-phase bond lengths, PBE0-D3(BJ) is off by a mean of 0.009 Å (0.5%), and passes the marks that were set beforehand."], "members": [{"member": "BBr3(SMe2)", "PBE0-D3(BJ)": 1.964}, {"member": "AlBr3(SMe2)", "PBE0-D3(BJ)": 2.386}, {"member": "GaBr3(SMe2)", "PBE0-D3(BJ)": 2.415}, {"member": "InBr3(SMe2)", "PBE0-D3(BJ)": 2.628}]}]}